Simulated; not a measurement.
{"formula": "VMo4", "space_group": "R-3m", "property": "electric field gradients and quadrupole couplings", "method": {"name": "r²SCAN", "program": "dft", "known_error": "In our tests on 74 crystals, 83 quadrupole couplings of various elements lay typically 10% from the measured ones, and within 25% four times in five, though small ones can be far off."}, "notes": ["The gradients are for atoms at rest. Vzz is the tensor's principal value of largest size. A coupling is the size of eQVzz/h, for the isotope's tabulated quadrupole moment Q (Stone, IAEA, INDC(NDS)-0833, 2021). A site's number counts its element's sites in the structure's order."], "caution": "Some of these results are doubtful; see the notes after them.", "structure": {"cell": {"a": 4.405, "c": 13.505}, "sites": [["V", "3a", 0, 0, 0], ["Mo", "6c", 0, 0, 0.2008], ["Mo", "6c", 0, 0, 0.3994]], "relaxed_in": "r²SCAN", "starting_structure": "a guess, made by putting other elements into another crystal's structure, and relaxing or resizing it with learned potentials"}, "values": {"sites": {"V": {"Vzz_1e21_V_per_m2": 0.19, "asymmetry": 0.0, "Vzz_axis": "along c (towards a neighbouring Mo)", "isotope": "51V", "quadrupole_coupling_size_MHz": 0.244, "highest_NQR_line_MHz": 0.052}, "Mo1": {"Vzz_1e21_V_per_m2": 0.43, "asymmetry": 0.0, "isotope": "95Mo", "quadrupole_coupling_size_MHz": 0.228, "highest_NQR_line_MHz": 0.068}, "Mo2": {"Vzz_1e21_V_per_m2": -0.18, "asymmetry": 0.0, "isotope": "95Mo", "quadrupole_coupling_size_MHz": 0.097, "highest_NQR_line_MHz": 0.029}}}, "ground_state": {"method": "r²SCAN", "program": "dft", "energy_above_hull_meV_per_atom": 1, "magnetic_order": "none"}, "notes_on_the_results": {"notes": ["At V, a coarser mesh of k-points changes the gradient by 5%.", "By Löwdin's projections, V's d orbitals hold 3.85 electrons, and dxy + dx²−y² − (dxz + dyz)/2 − dz² is +0.02, with z along the axis of Vzz. These counts move charge from anions to cations, so they compare only between sites with like neighbours, and to about 0.03 electron. A positive imbalance makes Vzz more positive, but uneven p orbitals, which aren't counted, often outweigh it.", "At Mo1 and Mo2, a coarser mesh of k-points may change the gradient by up to a quarter, or by 0.04 × 10²¹ V/m² where it is small."]}, "run_times": {"this_property": ["r²SCAN single point with electric field gradients (5 atoms, 5,400 k-points): 11 s on 16 vCPUs (AMD EPYC).", "r²SCAN single point with electric field gradients (5 atoms, 2,700 k-points): 20 s on 4 vCPUs (AMD EPYC).", "r²SCAN single point (5 atoms, 11×11×11 k-mesh): 15 s on 4 vCPUs (AMD EPYC).", "Together these used 5.3 vCPU-minutes."]}}